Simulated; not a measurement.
{"formula": "CaSc2Pt2", "space_group": "I4/mmm", "property": "electric field gradients and quadrupole couplings", "method": {"name": "r²SCAN", "program": "dft", "known_error": "These runs use's own PAW data, which differ from the ground state's."}, "notes": ["The gradients are for atoms at rest. Vzz is the tensor's principal value of largest size. A coupling is the size of eQVzz/h, for the isotope's tabulated quadrupole moment Q (Stone, IAEA, INDC(NDS)-0833, 2021).", "Spin–orbit coupling is left out, which can move the gradients at and beside Pt. In our tests it moved some heavy elements' by next to nothing, and Bi's in Bi₂Se₃ by over half.", "We haven't compared a gradient at Pt with measurement, so the known error doesn't cover it."], "caution": "Some of these results are doubtful; see the notes after them.", "structure": {"cell": {"a": 4.412, "c": 11.51}, "sites": [["Ca", "2a", 0, 0, 0], ["Sc", "4d", 0, 0.5, 0.25], ["Pt", "4e", 0, 0, 0.3849]], "relaxed_in": "r²SCAN", "starting_structure": "a calculated one from the Open Quantum Materials Database"}, "values": {"sites": {"Ca": {"Vzz_1e21_V_per_m2": 1.08, "asymmetry": 0.0, "isotope": "43Ca", "quadrupole_coupling_size_MHz": 1.07, "highest_NQR_line_MHz": 0.228}, "Sc": {"Vzz_1e21_V_per_m2": 1.8, "asymmetry": 0.0, "isotope": "45Sc", "quadrupole_coupling_size_MHz": 9.56, "highest_NQR_line_MHz": 2.05}, "Pt": {"Vzz_1e21_V_per_m2": -27.4, "asymmetry": 0.0, "Vzz_axis": "along c (towards a neighbouring Pt)"}}}, "ground_state": {"method": "r²SCAN", "program": "dft", "energy_above_hull_meV_per_atom": 14, "magnetic_order": "none"}, "notes_on_the_results": {"notes": ["By Löwdin's projections in the DFT code, Pt's d orbitals hold 9.04 electrons, and dxy + dx²−y² − (dxz + dyz)/2 − dz² is +0.07, with z along the axis of Vzz. These counts move charge from anions to cations, so they compare only between sites with like neighbours, and to about 0.03 electron. A positive imbalance makes Vzz more positive, but uneven p orbitals, which aren't counted, often outweigh it.", "The gradient at Pt is what is left of large parts that cancel.", "At Ca and Sc, a coarser mesh of k-points may change the gradient by up to a quarter, or by 0.04 × 10²¹ V/m² where it is small."]}, "run_times": {"this_property": ["r²SCAN single point with electric field gradients (5 atoms, 4,000 k-points): 97 s on 4 vCPUs (Intel Xeon).", "r²SCAN single point with electric field gradients on a coarser k-mesh as a check (5 atoms, 1,600 k-points): 37 s on 4 vCPUs (Intel Xeon).", "r²SCAN single point (5 atoms, 864 k-points): 13 s on 4 vCPUs (AMD EPYC).", "Together these used 9.8 vCPU-minutes."]}}